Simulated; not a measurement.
{"formula": "FeSbO4", "space_group": "Cmmm", "property": "Bader charges", "method": {"name": "r²SCAN+U (U = 2.5 eV on Fe), with Bader's analysis of the density", "program": "our DFT code", "known_error": "In our tests on over 100 crystals, our DFT code's and VASP's mean charges of an element differed by 0.01 e in the median, and by about 0.3 e at most, in perchlorates, where our DFT code's match a calculation with all the electrons."}, "notes": ["A Bader charge is not an oxidation state: in a salt it's usually smaller, and in an alloy it also counts how the atoms share the space.", "Our own script averages the atoms' charges, and gives any maximum of the density on a bond between two like atoms of a non-metal or metalloid to those atoms.", "The values leave out spin–orbit coupling.", "The remaining notes are on the crystal's structure and ground state.", "In our tests on oxides, the gap in r²SCAN with a U missed measured ones by 0.5 eV on average, and was about as often too wide as too narrow.", "r²SCAN+U can choose the wrong magnetic order, or give one to a crystal that really has none."], "values": {"mean_charges_e": {"Fe": 2.01, "Sb": 3.08, "O": -1.27}, "mean_basin_volumes_Å3": {"Fe": 7.6, "Sb": 9.0, "O": 12.5}}, "structure": {"cell": {"a": 6.452, "b": 6.693, "c": 3.091}, "sites": [["Fe", "2a", 0, 0, 0], ["Sb", "2c", 0.5, 0, 0.5], ["O", "4h", 0.1968, 0, 0.5], ["O", "4i", 0, 0.3075, 0]], "relaxed_in": "r²SCAN+U (U = 2.5 eV on Fe)", "starting_structure": "a calculated one from the Materials Project"}, "ground_state": {"method": "r²SCAN+U", "program": "our DFT code", "energy_above_hull_meV_per_atom": 0, "magnetic_order": "antiferromagnetic"}, "run_times": {"this_property": ["Our DFT code, r²SCAN+U single point with Bader charges (12 atoms, 288 k-points, spin-polarised): 17 s on 16 vCPUs (AMD EPYC)."]}}